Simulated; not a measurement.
{"subject": "Diffusion of one Ru adatom on Cu(111) with Mo in a quarter of its top layer", "series": ["Adatoms on Cu(111) with Mo in a quarter of its top layer, in which the adatom changes", "Ru adatoms on Cu(111), with a solute in a quarter of its top layer, in which the solute changes"], "substrate": "The cell has Cu₆₀Mo₄ and one adatom, in 10.08 × 10.08 Å at 60°, and is 21.7 Å high. It was cut from the fcc crystal (a = 3.564 Å in PBEsol), with close-packed rows along x, and its lowest 32 atoms are held. The added element's arrangement is a chosen model, p(2×2), and wasn't compared with others, such as mixed, clustered or misfitted ones. In PBEsol the slab's moments of over 0.3 μB are all parallel. The clean slab was relaxed in each semilocal method, also from one random shake, which found nothing lower by over 0.02 eV. No other reconstruction was tried, whatever the real face does.", "method": {"PBEsol": "Plane-wave PAW in the DFT code, with a cutoff of 420 eV (the middle of a smooth one), 3 × 3 k-points centred on Γ, Gaussian smearing of 0.15 eV extrapolated to zero, and a dipole correction. Spin is collinear, with a free moment. Each site and saddle is converged to 0.03 eV/Å on DFT's own forces, and each saddle's DFT curvature along its path is negative or nearly zero, unless a doubt says otherwise. Forces had an SCF tolerance of 1e-6 eV an atom, which is looser than the default. Each energy had the default, and the program's search for lower electronic states. In a magnetic slab that search keeps the order of the slab's moments.", "r²SCAN+rVV10": "Converged in the same way at its own lattice constant (-0.1%), with a cutoff of 450 eV. Its points began at PBEsol's, and it had no search of its own for other sites or paths.", "RPBE": "Converged in the same way at its own lattice constant (+3.1%), with a cutoff of 420 eV. Its points began at PBEsol's, and it had no search of its own for other sites or paths.", "search": "The learned potential PET-MAD-S v1.6.0, corrected to this case's 36 PBEsol points, proposed the structures. From 10 unlike places it found 2 sites and traced 4 paths between sites, and 6 exchanges with one surface atom, of which DFT followed the lowest if it came within about 0.6 eV of the hops. Every energy here is DFT's, but which sites a saddle joins, and the stability of each point in other directions, rest on that corrected potential.", "left_out": "The energies have no zero-point or thermal part, and no spin–orbit coupling. The cell is neutral, and the surface has no defects but those named."}, "known_errors": ["No measurement on a strained, capped, alloyed or partly covered metal was compared. Against 87 measured barriers on flat faces, mostly of metals, r²SCAN+rVV10's median error is 26% (0.08 eV), more often too high than too low, which misses our mark of 20%. Between cases that share an adatom or a substrate and differ by over 0.1 eV, it has the right order in 169 of 186 pairs, with a mean error of 47% of the mean difference. The measurements have errors too, and those of different laboratories sometimes differ severalfold. On the 67 that all three have, the median errors are 25% in r²SCAN+rVV10, 26% in PBEsol and 19% in RPBE.", "Against 26 measured adsorption energies of metal atoms, nearly all on metals, r²SCAN+rVV10's median error is 26% (0.53 eV; always guessing the measured median gives 15%), and it binds too strongly in 21. That misses our mark of 10%.", "A harder search from other starts, begun on another potential, was made for 24 random cases of this sort. It changed none of 31 barriers by over 0.03 eV, and 2 more had a value in only one of the searches. Rearranged structures are only met by chance, and it met one over 0.1 eV below the usual search's lowest in 1 of those cases. In one its lowest site was 1.6 eV (20%) higher.", "In 15 random cases on flat metals, two more layers with a finer k-mesh and more vacuum changed barriers by a mean of 0.01 eV (2% of their mean size) and at most 0.03 eV, and adsorption energies by a mean of 0.04 eV (1% or less of their mean size) and at most 0.14 eV. In 1 case the larger cell gave no barrier. In one more the two cells' lowest sites were unlike structures, 2.8 eV apart.", "In 11 random cases on flat metals, a wider cell changed barriers by a mean of 0.01 eV (3% of their mean size) and at most 0.07 eV, and adsorption energies by a mean of 0.04 eV (1% of their mean size) and at most 0.11 eV. In one more the two cells' lowest sites were unlike structures, 1.1 eV apart."], "meanings": "An adsorption energy is from the clean slab and the free atom, and is negative where the atom binds. A barrier for hopping is the highest saddle on the lowest route that was found from the adatom's lowest site to a copy of it, less that site's energy. A structure counts as rearranged, and not as a site, if an atom of the slab has left its place, or if the adatom lies over 2 Å below where it would touch the slab from above (by covalent radii). In an exchange the adatom takes a surface atom's place, and that atom becomes the adatom. Its barrier also counts from the lowest site.", "doubts": ["Some of these results are doubtful; see the notes after them."], "energies_eV": {"barrier for hopping, in the easiest direction": {"PBEsol": 0.786, "r²SCAN+rVV10": 0.535, "RPBE": 0.894}, "barrier for exchange with a surface atom": {"PBEsol": 0.721, "r²SCAN+rVV10": 0.648, "RPBE": 0.663}, "adsorption energy": {"PBEsol": -6.076, "r²SCAN+rVV10": -4.97, "RPBE": -4.671}, "energy after an exchange, from the adatom's lowest site": {"PBEsol": -1.393}, "adsorption energy in the rearranged structure": {"PBEsol": -6.822}}, "agreement_between_methods": ["The barrier for hopping spans 0.359 eV among these 3 methods, or 49% of their mean size.", "The adsorption energy spans 1.405 eV among these 3 methods, or 27% of their mean size.", "Of the easiest hop and exchange, the easiest hop is lower in r²SCAN+rVV10, while exchange is lower in PBEsol and RPBE.", "They agree on the sign of each energy that more than one of them gives."], "routes_in_PBEsol": {"barrier for hopping, in the easiest direction": "Routes of this height span the whole plane. On the corrected potential one of them has 3 moves, of 1.5, 2.5 and 1.5 Å, and advances by (5.0, 0.0) Å.", "barrier for exchange with a surface atom": "On the corrected potential the Cu atom that is pushed out ends 2.8 Å from where the adatom was."}, "sites_and_saddles_in_PBEsol": {"lowest site": {"place": "an fcc hollow (above no atom of the second layer)", "nearest_neighbours_A": "1 Mo at 2.11", "height_over_the_clean_slab's_outermost_atom_A": 1.69, "most_displaced_atom_of_the_slab": "Cu, by 0.14 Å", "adatom's_Bader_charge_e": -0.13, "adatom's_Hirshfeld_moment_muB_along_the_top_layer's": -0.02, "change_in_the_work_function_eV": -0.44, "atoms_around_the_adatom_A": "Ru 0.00 0.00 0.00; Mo -1.24 -0.71 -1.56; Cu 1.36 -0.83 -1.84; Cu -0.04 1.59 -1.84; Cu 2.49 1.44 -1.74; Cu 0.00 -2.93 -1.78; Cu -2.53 1.46 -1.78; Cu 1.24 0.72 -3.85; Cu -1.27 0.71 -3.85; Cu -0.02 -1.46 -3.85"}, "saddle of the hop": {"energy_over_the_lowest_site_eV": 0.786, "place": "0.7 Å from the site atop an atom", "nearest_neighbours_A": "1 Cu at 2.29, 2 Cu at 2.55, 2 Mo at 2.56", "height_over_the_clean_slab's_outermost_atom_A": 1.42, "most_displaced_atom_of_the_slab": "Cu, by 0.62 Å", "adatom's_Bader_charge_e": -0.26, "adatom's_Hirshfeld_moment_muB_along_the_top_layer's": 0.45, "change_in_the_work_function_eV": -0.2, "adatom's_rough_share_of_the_motion_along_the_path": 0.62, "atoms_around_the_adatom_A": "Ru 0.00 0.00 0.00; Cu 0.00 1.07 -2.02; Cu -1.24 -1.63 -1.51; Cu 1.24 -1.63 -1.51; Mo -2.23 0.62 -1.09; Mo 2.23 0.62 -1.09; Cu -1.29 2.99 -1.44; Cu 1.29 2.99 -1.45; Cu 1.30 -0.09 -3.60; Cu -1.29 -0.09 -3.60; Mo 0.00 -3.81 -1.42"}, "saddle of the exchange": {"energy_over_the_lowest_site_eV": 0.721, "nearest_neighbours_A": "1 Mo at 2.17, 1 Cu at 2.36, 1 Cu at 2.37", "height_over_the_clean_slab's_outermost_atom_A": 1.51, "most_displaced_atom_of_the_slab": "Cu, by 1.72 Å, with its neighbours 1 Cu at 2.26, 1 Ru at 2.36, 1 Cu at 2.39, 1 Mo at 2.57, 1 Mo at 2.79 Å", "adatom's_Bader_charge_e": -0.19, "adatom's_Hirshfeld_moment_muB_along_the_top_layer's": 0.02, "change_in_the_work_function_eV": -0.18, "adatom's_rough_share_of_the_motion_along_the_path": 0.38, "atoms_around_the_adatom_A": "Ru 0.00 0.00 0.00; Mo 1.40 0.99 -1.33; Cu -0.94 2.14 -0.32; Cu 0.57 -1.35 -1.86; Cu -1.89 -1.14 -1.59; Mo -2.97 1.08 -1.48; Cu 3.05 -1.08 -1.57; Cu 0.50 0.29 -3.68; Mo -0.75 -3.41 -1.49; Cu 0.63 3.38 -1.63; Cu 1.78 -3.31 -1.62; Cu -1.98 0.29 -3.66"}, "end of the exchange": {"energy_over_the_lowest_site_eV": -1.393, "nearest_neighbours_A": "2 Mo at 2.38, 1 Cu at 2.49, 2 Cu at 2.57, 2 Cu at 2.58, 1 Cu at 2.60", "height_over_the_clean_slab's_outermost_atom_A": -0.05, "most_displaced_atom_of_the_slab": "Cu, by 2.51 Å, with its neighbours 2 Cu at 2.34, 1 Ru at 2.49, 1 Mo at 3.01 Å", "place": "in the place of the atom that it pushed out", "adatom's_Bader_charge_e": -0.33, "adatom's_Hirshfeld_moment_muB_along_the_top_layer's": 0.0, "change_in_the_work_function_eV": -0.21, "atoms_around_the_adatom_A": "Ru 0.00 0.00 0.00; Mo -2.37 0.00 0.13; Mo 2.37 0.00 0.13; Cu 0.00 1.82 1.70; Cu 1.26 -2.24 -0.01; Cu -1.26 -2.24 -0.01; Cu 1.27 -0.72 -2.13; Cu -1.27 -0.72 -2.13; Cu 0.00 1.50 -2.12; Cu -1.38 2.30 -0.13; Cu 1.38 2.30 -0.12; Cu 0.00 -2.91 -2.10; Cu -2.52 1.46 -2.12; Cu 2.52 1.46 -2.12"}, "other site 1": {"energy_over_the_lowest_site_eV": 0.034, "place": "an hcp hollow (above an atom of the second layer)", "nearest_neighbours_A": "1 Mo at 2.11", "height_over_the_clean_slab's_outermost_atom_A": 1.71, "most_displaced_atom_of_the_slab": "Mo, by 0.17 Å", "adatom's_Bader_charge_e": -0.12, "adatom's_Hirshfeld_moment_muB_along_the_top_layer's": 0.01, "change_in_the_work_function_eV": -0.43, "atoms_around_the_adatom_A": "Ru 0.00 0.00 0.00; Mo -1.25 0.72 -1.54; Cu 1.34 0.80 -1.88; Cu -0.03 -1.56 -1.88; Cu 2.47 -1.43 -1.77; Cu -0.01 2.93 -1.80; Cu -2.54 -1.46 -1.80; Cu 0.00 0.00 -3.86"}, "rearranged structure": {"energy_over_the_lowest_site_eV": -0.746, "nearest_neighbours_A": "2 Mo at 2.39, 1 Cu at 2.40, 2 Cu at 2.56", "height_over_the_clean_slab's_outermost_atom_A": 0.94, "most_displaced_atom_of_the_slab": "Cu, by 1.66 Å, with its neighbours 1 Cu at 2.28, 2 Cu at 2.33, 2 Cu at 2.39, 1 Ru at 2.40, 1 Mo at 2.56, 2 Mo at 2.67 Å", "adatom's_Bader_charge_e": -0.26, "adatom's_Hirshfeld_moment_muB_along_the_top_layer's": 0.0, "change_in_the_work_function_eV": -0.03, "atoms_around_the_adatom_A": "Ru 0.00 0.00 0.00; Mo -2.14 -0.39 -1.00; Mo 2.14 -0.39 -1.00; Cu 0.00 -1.94 -1.42; Cu 1.29 2.00 -0.95; Cu -1.29 2.00 -0.95; Cu 0.00 1.06 -2.92; Cu -1.60 -2.69 0.11; Cu 1.60 -2.69 0.11; Cu -1.26 -1.05 -3.24; Cu 1.26 -1.05 -3.23; Cu -2.50 1.15 -3.09; Cu 2.50 1.15 -3.09"}}, "clean_surface": {"work_function_eV": {"PBEsol": 4.72, "r²SCAN+rVV10": 4.75, "RPBE": 4.49}, "top_layer's_d_band_centre_from_the_Fermi_level_eV": {"PBEsol": {"Cu": -2.92, "Mo": -0.54}}, "largest_Hirshfeld_moment_of_an_atom_muB": {"PBEsol": 1.04, "r²SCAN+rVV10": 1.96, "RPBE": 1.83}}, "free_atom": {"moment_muB": {"PBEsol": 4.0, "r²SCAN+rVV10": 4.0, "RPBE": 4.0}}, "notes_on_the_results": {"doubts": ["The search met a structure in which the atom has gone beneath the surface, or displaced or reacted with its atoms, and which is 0.75 eV lower in PBEsol. So any barriers are those of a metastable adatom, and the barrier to that structure, which wasn't calculated, may be lower.", "In PBEsol a path between sites that is lower than the hop leads down into a rearranged structure, on the corrected potential. It wasn't counted as a hop, so the atom may well sink or react before it hops, and no rates are given.", "For the saddle of the hop, the program warned in r²SCAN+rVV10 that it couldn't confirm the electronic state as the lowest."]}, "run_times": ["r²SCAN+rVV10 relaxation of a bulk metal in the DFT code (1 atoms): 8 s on 8 vCPUs (AMD EPYC).", "r²SCAN+rVV10 relaxation of a clean slab (64 atoms): 686 s on 16 vCPUs (AMD EPYC).", "PBEsol relaxation of a bulk metal in the DFT code (1 atoms): 7 s on 8 vCPUs (AMD EPYC).", "PBEsol relaxation of a clean slab, 2 runs (64 atoms): 56 to 633 s each on 16 vCPUs (AMD EPYC, Intel Xeon).", "search for sites and paths on the learned potential PET-MAD-S v1.6.0 (65 atoms): 273 s on 8 vCPUs (Intel Xeon).", "PBEsol single points that steer the search in the DFT code, 10 runs (65 atoms): 239 to 912 s each on 16 vCPUs (AMD EPYC, Intel Xeon, Intel Xeon 6975P-C).", "search for sites and paths on the learned potential PET-MAD-S v1.6.0, corrected to the DFT points so far, 4 runs (65 atoms): 757 to 1,017 s each on 8 vCPUs (AMD EPYC).", "PBEsol points that settle a minimum, and its search for lower states, in the DFT code, 4 runs (65 atoms): 686 to 1,106 s each on 16 vCPUs (AMD EPYC 9755, Intel Xeon, Intel Xeon 6975P-C).", "PBEsol points that settle a saddle, and its search for lower states, in the DFT code, 3 runs (65 atoms): 1,079 to 1,585 s each on 16 vCPUs (AMD EPYC, AMD EPYC 9755).", "PBEsol single point of a clean slab, with the search for lower states, in the DFT code (64 atoms): 350 s on 16 vCPUs (AMD EPYC).", "PBEsol states of a free atom in the DFT code (1 atoms): 14 s on 8 vCPUs (AMD EPYC).", "PBEsol single points for the adatom's vibrations in the DFT code, 2 runs (65 atoms): 241 to 606 s each on 16 vCPUs (AMD EPYC, Intel Xeon 6975P-C).", "r²SCAN+rVV10 single point of a clean slab, with the search for lower states, in the DFT code (64 atoms): 314 s on 16 vCPUs (AMD EPYC).", "r²SCAN+rVV10 states of a free atom in the DFT code (1 atoms): 40 s on 8 vCPUs (AMD EPYC).", "r²SCAN+rVV10 points that settle a minimum, and its search for lower states, in the DFT code, 2 runs (65 atoms): 1,790 to 4,750 s each on 16 vCPUs (Intel Xeon).", "r²SCAN+rVV10 points that settle a saddle, and its search for lower states, in the DFT code, 2 runs (65 atoms): 3,981 to 5,191 s each on 16 vCPUs (Intel Xeon).", "RPBE relaxation of a bulk metal in the DFT code (1 atoms): 6 s on 8 vCPUs (AMD EPYC).", "RPBE relaxation of a clean slab, 2 runs (64 atoms): 98 to 191 s each on 16 vCPUs (AMD EPYC, Intel Xeon).", "RPBE single point of a clean slab, with the search for lower states, in the DFT code (64 atoms): 243 s on 16 vCPUs (Intel Xeon).", "RPBE states of a free atom in the DFT code (1 atoms): 16 s on 8 vCPUs (AMD EPYC).", "RPBE points that settle a minimum, and its search for lower states, in the DFT code, 2 runs (65 atoms): 835 to 1,049 s each on 16 vCPUs (AMD EPYC, Intel Xeon 6975P-C).", "RPBE points that settle a saddle, and its search for lower states, in the DFT code, 2 runs (65 atoms): 2,442 to 3,160 s each on 16 vCPUs (Intel Xeon)."]}